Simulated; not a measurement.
{"formula": "InSiP3", "space_group": "Pnma", "property": "point defect", "of": {"defect": "P vacancy", "site": ["P", "8d", 0.0968, 0.0665, 0.5927]}, "method": {"name": "HSE06 supercell at one k-point, with the atoms held where r²SCAN left them after a search in PBEsol, and corrected for its size", "program": "VASP 6.6.1, with our DFT code for the band gap and the permittivities, and pydefect 0.10.1 for the correction"}, "notes": ["Only the nearest neighbours are listed, so longer bonds may be left out."], "caution": "Some of these results are doubtful; see the notes after them.", "structure": {"cell": {"a": 6.124, "b": 10.182, "c": 6.58}, "sites": [["In", "4a", 0, 0, 0], ["Si", "4c", 0.0005, 0.25, 0.4199], ["P", "4c", 0.1296, 0.25, 0.1011], ["P", "8d", 0.0968, 0.0665, 0.5927]], "relaxed_in": "r²SCAN", "starting_structure": "a calculated one from the Alexandria database"}, "values": {"host_band_gap_eV": 0.51, "stable_charges": null, "transition_levels": [{"charges": "+1/-1", "above_valence_band_eV": null, "below_conduction_band_eV": null}]}, "ground_state": {"method": "r²SCAN", "program": "our DFT code", "energy_above_hull_meV_per_atom": 19, "magnetic_order": "none"}, "notes_on_the_results": {"notes": ["Charges from +3 to −1 were calculated, in a supercell of 80 atoms whose images lie 12.2 Å apart. There, at one mean-value k-point, away from Γ, VASP relaxed 16 defect structures with PBEsol, and then, with r²SCAN, the best at each charge that the defect held. A relaxation stops, often at its first step in the second functional, once it is predicted to gain under 4 meV more in the first or 8 meV in the second, and that gain is counted. One that runs out of steps may have up to 50 meV left. The size correction (after Kumagai and Oba) uses a static permittivity of 19 to 27 by axis. Of two sites it is on the one that is lowest at a charge of +1, by 0.01 eV in PBEsol. Its other charges were started only there, and on another site its levels may differ.", "VASP then ran HSE06 on two of the defect's structures and on the perfect cell, with the atoms held. Those are the states that were stable in r²SCAN or might become so, and the hybrid hasn't tested any other charge. The valence-band top is the perfect cell's highest level, moved by r²SCAN's step from its k-point to the true top, and the gap of 0.5 eV is HSE06's by our DFT code.", "As the Fermi level rises through the gap, the defect's charge seems to go from +1 to −1. (+1/−1) isn't settled: at a charge of 0, its hole might trap itself in so polar a crystal, and no distortion that would trap it was calculated. Whatever that state's energy, the charges +1 and −1 cross 0.15 eV above the valence-band top and 0.35 eV below the conduction-band bottom, so the acceptor level is at least that deep. The charge of +1 may not be stable at all, since the state at a charge of 0 may lie lower.", "Counting from the valence-band top, the study from r²SCAN's energies, in the same gap, has (+1/−1) unsettled at 0.13 eV. Not all of that study's levels are settled.", "At a charge of +1, its nearest P (at first 2.17 Å away) moves about 0.35 Å inwards, its nearest Si (at first 2.26 Å away) moves about 0.1 Å inwards, and its nearest In (at first 2.63 Å away) moves about 0.2 Å outwards. At a charge of −1, one P atom nearby moves 1.0 Å, to lie between two empty sites, and then has 2 Si at 2.42 to 2.49 Å and 3 In at 2.80 to 2.93 Å.", "Not every starting structure settled in the search for a distortion that traps an electron at a charge of +1, so a lower state at a charge of 0 may have been missed.", "The remaining notes are on the crystal's structure and ground state.", "In r²SCAN, a gap as narrow as this crystal's is often half the real one, or less."], "on_the_method": {"known_error": "This sort of defect wasn't checked systematically, but donors' levels deeper than 0.1 eV were 0.3 eV from measured ones on average, and anion vacancies' 0.5 eV."}}, "run_times": {"this_property": ["Our DFT code, r²SCAN single point (20 atoms, 24 k-points): 14 s on 4 vCPUs (Intel Xeon).", "Our DFT code, HSE06 single point with band energies, 3 runs (20 atoms, 54 k-points): from 1.9 min (bands at 2 k-points) to 6.5 min (bands at 14 k-points) on 32 vCPUs (Intel Xeon), summing to 13 min.", "Our DFT code, r²SCAN single point with band energies (20 atoms, 75 k-points, bands at 4 k-points): 19 s on 4 vCPUs (Intel Xeon).", "Our DFT code, r²SCAN DFPT Γ-point phonons, permittivity and Born charges with their ground state (20 atoms, 90 k-points, 360-point k-mesh for the density and further k-points of its own for the field's response): 3.6 min on 16 vCPUs (Intel Xeon).", "pydefect, finite-size charge corrections, 17 runs: 2 to 3 s each on 4 vCPUs, summing to 39 s.", "Its runs, timed or not, include those on the perfect crystal, and the semilocal search for the defect's structures."]}}